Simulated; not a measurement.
{"formula": "BaSi4O9", "space_group": "P-6c2", "property": "point defect", "of": {"defect": "Si vacancy", "site": ["Si", "6k", 0.4544, 0.0328, 0.25]}, "method": {"name": "r²SCAN supercell at one k-point, searched from several starting structures in PBEsol, corrected for its size, and set against HSE06's band edges, with the energies of the states that are stable or nearly so from a larger supercell of 224 atoms", "program": "VASP 6.6.1, with our DFT code for the band edges and the permittivity, and pydefect 0.10.1 for the correction", "known_error": "This sort of defect wasn't checked systematically, but donors' levels deeper than 0.1 eV were 0.4 eV from measured ones on average, and anion vacancies' 0.6 eV; formation energies were 0.5 eV off for Schottky and Frenkel pairs, nearly all in halides, and a like calculation of neutral oxygen vacancies was 0.8 eV off; those tests had no larger supercell."}, "notes": ["The remaining notes are on the crystal's structure and ground state.", "The gap in r²SCAN is typically 20 to 30% too narrow, by our tests."], "caution": "Some of these results are doubtful; see the notes after them.", "structure": {"cell": {"a": 6.511, "c": 9.376}, "sites": [["Ba", "2a", 0, 0, 0], ["Si", "2c", "1/3", "2/3", 0], ["Si", "6k", 0.4544, 0.0328, 0.25], ["O", "6k", 0.4024, 0.2567, 0.25], ["O", "12l", 0.1102, 0.4395, 0.107]], "relaxed_in": "r²SCAN", "starting_structure": "a calculated one from the Materials Project"}, "values": {"host_band_gap_eV": 6.19, "stable_charges": [2, 1, 0, -1, -2, -4], "transition_levels": [{"charges": "+2/+1", "above_valence_band_eV": 1.17, "below_conduction_band_eV": 5.02}, {"charges": "+1/0", "above_valence_band_eV": 1.31, "below_conduction_band_eV": 4.88}, {"charges": "0/-1", "above_valence_band_eV": 2.2, "below_conduction_band_eV": 3.99}, {"charges": "-1/-2", "above_valence_band_eV": 3.03, "below_conduction_band_eV": 3.16}, {"charges": "-2/-4", "above_valence_band_eV": 3.54, "below_conduction_band_eV": 2.65}], "formation_energy_with_fermi_level_at_valence_band_top_eV": {"+2": 3.12, "+1": 4.29, "0": 5.61, "-1": 7.81, "-2": 10.84, "-3": 14.54, "-4": 17.92}, "formation_energy_with_fermi_level_in_mid_gap_eV": 4.65, "growth_for_these_energies": {"favours_the_defect": "most", "chemical_potentials_from_elements_at_0_K_eV": {"Si": -6.86}, "in_equilibrium_with": ["the phases into which the crystal would decompose, in its place", "O₂ gas at 1000 K and 1 bar", "solid SiO₂ from the Materials Project"]}, "opposite_growth": {"chemical_potentials_from_elements_at_0_K_eV": {"Si": 0.0}, "in_equilibrium_with": ["the phases into which the crystal would decompose, in its place", "elemental Si"], "adds_to_formation_energy_eV": 6.86}, "unpaired_electrons": {"+2": 0, "+1": 1, "0": 2, "-1": 1, "-2": 0, "-4": 0}, "capture_of_a_carrier": {"charge_before": -1, "captures": "electron", "zero_phonon_line_eV": 3.16, "relaxation_energy_eV": 1.94, "mean_phonon_energy_meV": 91, "huang_rhys_factor": 21.3, "classical_barrier_to_nonradiative_capture_eV": 0.19, "emission_peak_if_radiative_eV": 1.21, "emission_width_at_300_K_eV": 1.02}}, "ground_state": {"method": "r²SCAN", "program": "our DFT code", "energy_above_hull_meV_per_atom": 9, "magnetic_order": "none"}, "notes_on_the_results": {"notes": ["Charges from +2 to −4 were calculated, in a supercell of 84 atoms whose images lie 11.3 Å apart. There, at one mean-value k-point, away from Γ, VASP relaxed 117 defect structures with PBEsol, and then, with r²SCAN, the best at each charge that the defect held. A relaxation stops, often at its first step in the second functional, once it is predicted to gain under 4 meV more in the first or 8 meV in the second, and that gain is counted. One that runs out of steps may have up to 50 meV left. The size correction (after Kumagai and Oba) uses a static permittivity of 7.6 to 8.3 by axis. Each of two sites of Si had its own search through the charges. The numbers here are for the site Si2, on which the defect costs least in r²SCAN, to within 0.1 eV, in mid-gap.", "Aligned by the mean electrostatic potential, HSE06's valence-band top lies 0.87 eV below r²SCAN's, and its conduction-band bottom 0.32 eV above r²SCAN's, whose gap is 5.00 eV with the supercell's settings. Unless it is said below, a deep level stays put while those edges move, so its depth changes by that edge's shift.", "With r²SCAN, VASP also relaxed the states that are stable or nearly so in a larger supercell, of 224 atoms whose images lie 14.7 Å apart, and corrected them likewise. That changed their energies by +0.09 eV at +2, +0.02 eV at +1, +0.10 eV at 0, +0.11 eV at −1, +0.15 eV at −2, +0.07 eV at −3 and +0.10 eV at −4. The results include those changes, while the structures, the relaxation that follows a capture and any other state's energy are the first cell's. Counting from the valence-band top, the first cell alone gave (+2/0) at 1.24 eV; (0/−1) at 2.19 eV; (−1/−2) at 3.00 eV; (−2/−4) at 3.56 eV. A still larger cell might move the formation energy by up to as much again, either way.", "The level (−2/−4) takes more than one electron at once (negative U), and there the charge −3 lies 0.16 eV higher.", "At a charge of −4, one Si atom nearby moves 2.3 Å, to lie between two empty sites, and then has 5 O at 1.70 to 1.74 Å. At a charge of −2, one O atom nearby moves 1.5 Å, and then has 1 O at 1.47 Å and 1 Si at 1.79 Å, while one other O atom moves 0.8 Å away from the site. At a charge of −1, with one unpaired electron and 91% of the atoms' spin on two O, one O atom nearby moves 1.5 Å, and then has 1 O at 1.33 Å, while one other O atom moves 0.7 Å away from the site. At a charge of 0, with two unpaired electrons and 73% of the atoms' spin on two O, one O atom nearby moves 2.9 Å, into the empty site, and then has 1 O at 1.28 Å. At a charge of +1, with one unpaired electron and 78% of the atoms' spin on two O, one O atom nearby moves 2.8 Å, into the empty site, and then has 2 O at 1.37 to 1.51 Å.", "These energies put the crystal 9 meV per atom above its competing phases of other formulas, which is within the functional's error, so it is taken as level with them, which narrows the chemical potentials' range or fixes them.", "At a charge of −1 the defect can capture an electron from the conduction-band bottom, which frees 3.16 eV. The atoms then move, by 3.0 amu^½ Å in mass-weighted distance, and give 1.94 eV to phonons, so the emission peaks at 1.21 eV. Of that relaxation, 0.48 eV is the correction for the cell's size, mostly for the ions' polarisation beyond it. The motion and its forces are only those within the cell. By the forces that set off that motion, the phonons' mean energy is 91 meV, and so the Huang–Rhys factor is 21. That makes the band 0.99 eV wide at half its height in the cold, and 1.02 eV at 300 K. The two states' parabolas cross 0.19 eV up, which is the classical barrier to capture without light. Any error in HSE06's gap passes into these energies. Stiff modes rule the phonons' mean energy, so the Huang–Rhys factor is a lower bound. In our tests in GaN, this method's emission peaks were 0.15 to 0.9 eV too low.", "At a charge of −2 at least one starting structure didn't settle, or rearranged the whole cell, and is left out. At a charge of −2 or above, the vacancy's holes can bond the anions around it in many ways. So further starting structures brought those anions together, or moved one towards the empty site. The most promising new structures, if any, were also relaxed in r²SCAN, and count where it finds them clearly lower. A still lower one isn't ruled out.", "The levels on the other site are only for information, and are from r²SCAN's energies in the first supercell, counted from HSE06's valence-band top. On Si1 it costs 2.14 eV more in mid-gap, and has (+1/0) at 1.46 eV; (0/−2) at 1.92 eV; (−2/−3) at 3.19 eV; (−3/−4) at 5.64 eV, though that isn't settled. On Si1 the levels aren't settled, since at a charge of +2 the whole cell rearranged. Started from the same rearrangement, the perfect supercell gains nothing that matters in PBEsol, so the rearrangement is the defect's own, and reaches too far for this cell. So a lower state on another site may have been missed.", "O₂ is taken as no richer than at 1000 K and 1 bar, and all else is at 0 K. With the Fermi level less than 1.71 eV below the conduction-band bottom its energy is below zero, so it would form until it had pushed the Fermi level back.", "The size correction reaches 4.4 eV in the first supercell, so the energy at a charge of −3 and −4 is less sure. The charge +1 is stable by only 0.07 eV, which is within this method's error, so it may not be stable at all. Its structure at a charge of +2 isn't described here, and may differ by bonds that are broken or made. Each charge's spin was chosen at a k-point that splits degenerate levels, and in PBEsol unless another came close there, so a higher one may be the true one. Only the nearest neighbours are listed, so longer bonds may be left out. An element's sites are numbered in the order in which the structure lists them. HSE06 often makes so wide a gap too narrow, by a few tenths of an eV or, in the widest, by over 2 eV, so levels may lie further from one edge or both than is given, and one just inside the true gap may be missed. The edges' error also passes into the formation energies of charged states, and of those with a shallow or localised carrier."]}, "run_times": {"this_property": ["Our DFT code, r²SCAN single point (28 atoms, 48 k-points): 16 s on 4 vCPUs (Intel Xeon 6975P-C).", "Our DFT code, HSE06 single point with band energies (28 atoms, 18 k-points, bands at 2 k-points): 70 s on 16 vCPUs (AMD EPYC).", "Our DFT code, r²SCAN single point with band energies (28 atoms, 75 k-points, bands at 4 k-points): 17 s on 4 vCPUs (AMD EPYC).", "Our DFT code, r²SCAN DFPT Γ-point phonons, permittivity and Born charges with their ground state (28 atoms, 48 k-points, further k-points of its own for the field's response): 5 s on one H100 GPU.", "pydefect, finite-size charge corrections, 113 runs: 1 to 4 s each on 4 vCPUs, summing to 4.3 min.", "Its runs, timed or not, include those on the perfect crystal, and any on an element, but not those behind its hull of competing phases."]}}